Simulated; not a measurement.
{"property": "XPS core-level shifts at a defect", "host": "Hf₀.₅Zr₀.₅O₂ in hafnia's polar orthorhombic form, with Hf and Zr in alternate (001) planes", "formula": "HfZrO4", "space_group": "Pc", "defect": "C on a site of O next to La on a site of Hf", "symbol": "C_O–La_Hf(+1)", "charge": 1, "series": ["Core-level shifts of C in Hf₀.₅Zr₀.₅O₂ in hafnia's polar orthorhombic form, with Hf and Zr in alternate (001) planes", "Core-level shifts of the host's atoms around a guest on a site of O next to La on a site of Hf in Hf₀.₅Zr₀.₅O₂ in hafnia's polar orthorhombic form, with Hf and Zr in alternate (001) planes"], "method": "Every value is calculated by DFT, and not measured, in the plane-wave PAW program VASP 6.6.1. The cell has 144 sites, on a lattice from r²SCAN in our DFT code, with one mean-value k-point, a cutoff of 410 eV and the PAW files C, Hf_sv_GW, La, O and Zr_sv. The start is the lowest state of this charge in an earlier search of many sites, shapes and spins, in r²SCAN and HSE06. Its relaxation is in the meta-GGA r²SCAN, as a closed shell. That state's bonds, charges and core levels are used to choose at most three atoms, within 5.5 Å of the defect. On that structure, r²SCAN, the screened hybrid HSE06 and the GGA PBEsol give each one's binding energy as the difference of two total energies (ΔSCF), without and with a whole core hole. Its electron leaves the cell, the valence electrons relax, and the atoms and the other core electrons are held. The hole has no spin, and there is no spin–orbit coupling. Such an energy holds a constant of the PAW file, so only its shift is given, from a reference in the same supercell. Our own code aligns each cell with the perfect one by its far atoms' core levels, and takes out the potential of a charged defect's images, as Kumagai and Oba's point charges (Phys. Rev. B 89, 195205) in the crystal's calculated static permittivity. Bader charges are from critic2, with the smooth valence density summed in the whole density's basins, so they can differ from all-electron ones. The warm-ups start from neutral atoms' density, which in a charged cell draws a harmless warning from VASP's mixer (BRMIX).", "definitions": "A positive shift is to a higher binding energy. It's that between two peaks of one sample, with one Fermi level, in the limit of few defects. A defect that moves the Fermi level also moves all the peaks together, which isn't counted. A charged defect's own potential is counted, with no screening by free carriers or by a nearby defect of the other sign. The initial-state part is from the Kohn–Sham core level in the ground state, and the screening part is the rest, which is negative where the electrons screen the hole better than at the reference. The final state is the one that an SCF with a closed shell reached, and there are no satellites, widths or intensities. Few atoms lie beside a dilute defect, so a shift doesn't show that its peak could be seen. A small v is a vacancy.", "lab_check": "This method missed its lab check, whose mark was a mean miss of 25%. On 36 shifts of a host's atom with one or two known bonds changed, r²SCAN's mean miss was 0.63 eV, or 56% of the measured shifts' mean size (59% in HSE06 and 52% in PBEsol). Of the 34 that were measured at 0.3 eV or more, it gave 33 the right sign and 1 almost no shift, but it gave the smaller shift of Si–H in silicon the wrong sign. All are lines of O, C, Si, Ge or As, so no metal's line was checked, and none was measured at a lone defect in a bulk crystal. They are of the same bond at a surface, at an interface or in a film, where its strain, screening and charge differ. Our shift was too large in 13 of the 14 where our defect was charged (mostly O–H), and too small in 15 of the 22 where it was neutral. On 6 shifts between two forms of a guest, mostly in heavily doped or implanted samples, r²SCAN's mean miss was 2.55 eV (89%), with every sign right. Most of that miss is from two shifts in SiO₂ between forms of opposite charge, which it made about 2.5 times too large.", "known_error": "In our tests in r²SCAN, a cell about twice as large moved 35 shifts at 16 charged defects by a mean 0.02 eV (1.5% of their mean size) and at most 0.08, and 12 shifts at 6 neutral ones by a mean 0.04 eV (6%) and at most 0.15, at a deep defect in silicon. A cutoff of 600 eV with harder PAW files for the light elements moved 20 shifts by a mean 0.01 eV (0.7%). Like atoms' core levels in the perfect cells differ by up to 0.04 eV, and mostly by under 0.01, so a shift of under 0.1 eV means little. Searching 61 defects again, with three times the random moves, found a lower state at 7 of their 183 stable charges (4%).", "notes": ["La's own line isn't given, as charge that falls into its 4f shell splits that line."], "lines": [{"line": "C 1s", "atom": "C1", "which": "the defect's own C", "neighbours_in_r²SCAN": "2 O at 1.49 to 1.50 Å, 2 Zr at 2.16 to 2.36 Å, 1 Hf at 2.48 Å and 1 La at 2.77 Å", "Bader_charge_in_r²SCAN_e": -0.1, "against": "the line of C_O(-2) in the same crystal", "shift_eV": {"r²SCAN": 5.68, "HSE06": 5.79, "PBEsol": 5.38}, "agreement_between_methods": "The three methods agree on the sign. They span 0.41 eV, or 7% of their mean size.", "parts_in_r²SCAN_eV": {"initial_state": 5.11, "screening": 0.57}, "alignment_and_images_included_in_r²SCAN_eV": 0.48, "reference_sites_in_r²SCAN": [{"neighbours": "2 Hf at 2.09 to 2.15 Å, 2 Zr at 2.10 to 2.13 Å and 3 O at 2.63 to 2.64 Å", "Bader_charge_e": -1.77}]}, {"line": "Zr 3d", "atom": "Zr8", "which": "the Zr whose bonds the defect changes most, or one of several such, which is on or near a site of its own, 2.4 Å from the nearest part of the defect", "neighbours_in_r²SCAN": "6 O at 2.04 to 2.22 Å and 1 C at 2.36 Å", "Bader_charge_in_r²SCAN_e": 2.56, "against": "the line of Zr in the perfect crystal", "shift_eV": {"r²SCAN": -0.49, "HSE06": -0.5, "PBEsol": -0.46}, "agreement_between_methods": "The three methods agree on the sign. They span 0.04 eV, or 8% of their mean size.", "parts_in_r²SCAN_eV": {"initial_state": -0.23, "screening": -0.26}, "alignment_and_images_included_in_r²SCAN_eV": 0.21, "reference_sites_in_r²SCAN": [{"neighbours": "7 O at 2.04 to 2.26 Å", "Bader_charge_e": 2.67}]}, {"line": "O 1s", "atom": "O4", "which": "the O whose bonds the defect changes most, or one of several such, which is on or near a site of its own, 1.5 Å from the nearest part of the defect", "neighbours_in_r²SCAN": "1 C at 1.50 Å, 2 Zr at 2.18 to 2.32 Å and 2 Hf at 2.30 to 2.76 Å", "Bader_charge_in_r²SCAN_e": -1.21, "against": "the line of O on the same kind of site in the perfect crystal", "shift_eV": {"r²SCAN": 1.67, "HSE06": 1.67, "PBEsol": 1.64}, "shift_from_the_mean_line_of_all_its_sites_eV": {"r²SCAN": 1.89, "HSE06": 1.92, "PBEsol": 1.87}, "agreement_between_methods": "The three methods agree on the sign. They span 0.03 eV, or 2% of their mean size.", "parts_in_r²SCAN_eV": {"initial_state": 1.76, "screening": -0.09}, "alignment_and_images_included_in_r²SCAN_eV": 0.21, "reference_sites_in_r²SCAN": [{"share": 0.25, "neighbours": "2 Hf at 2.12 to 2.24 Å and 2 Zr at 2.15 to 2.26 Å", "Bader_charge_e": -1.34, "shift_from_the_mean_eV": 0.21}, {"is_this_atom's": true, "share": 0.25, "neighbours": "2 Hf at 2.13 to 2.25 Å and 2 Zr at 2.13 to 2.26 Å", "Bader_charge_e": -1.34, "shift_from_the_mean_eV": 0.23}, {"share": 0.25, "neighbours": "2 Hf at 2.04 to 2.13 Å and 1 Zr at 2.17 Å", "Bader_charge_e": -1.32, "shift_from_the_mean_eV": -0.22}, {"share": 0.25, "neighbours": "2 Zr at 2.04 to 2.16 Å and 1 Hf at 2.13 Å", "Bader_charge_e": -1.32, "shift_from_the_mean_eV": -0.22}]}], "structure_in_r²SCAN": {"shape": "One C lies 0.97 Å from a 4-fold site of O, with 2 O at 1.49 to 1.50 Å, 2 Zr at 2.16 to 2.36 Å, 1 Hf at 2.48 Å and 1 La at 2.77 Å. One La lies on a 7-fold site of Hf, with 7 O at 2.28 to 2.82 Å and 1 C at 2.77 Å. Those two atoms are 2.77 Å apart. Of the host's other atoms, these have drawn together: Zr–O from 3.23 to 2.42 Å. The site of O that holds C is of kind 1 of 4, which has 2 Hf at 2.12 to 2.24 Å and 2 Zr at 2.15 to 2.26 Å in the perfect crystal.", "largest_force_eV_per_Å": 0.03, "triplet_above_the_closed_shell_at_this_structure_and_k_point_eV": 2.89, "nearest_and_most_shifted_atoms": {"columns": "atom, x, y and z (Å from the defect's middle), Bader charge (e), and initial-state shift (eV; C 1s, Hf 4f, O 1s and Zr 3d) from its own site in the perfect crystal, or for one of the defect's own atoms from its reference", "rows": ["C1 -0.724 -0.794 0.877 -0.10 +5.11", "La2 0.725 0.794 -0.877 +2.14 –", "O3 -1.219 -2.203 0.854 -1.23 +1.77", "O4 -0.739 -0.354 2.315 -1.21 +1.76", "Zr5 0.982 -1.796 1.736 +2.53 -0.52", "O6 -0.098 2.633 -1.942 -1.30 -0.20", "O7 1.495 1.829 1.072 -1.30 -0.08", "Zr8 -2.287 0.889 1.406 +2.56 -0.23", "O9 -0.858 -0.299 -2.345 -1.33 +0.19", "O10 2.287 -0.628 0.343 -1.33 -0.11", "O11 2.011 -0.652 -2.363 -1.34 -0.21", "O12 2.644 1.916 -1.889 -1.31 -0.12", "Hf13 -1.917 -1.577 -1.151 +2.60 +0.26", "O14 -3.264 -0.534 0.116 -1.34 +0.17", "O15 -1.126 2.351 0.574 -1.35 +0.41", "O16 -0.038 -2.582 3.395 -1.32 +0.24", "Zr17 -2.116 -4.224 1.455 +2.67 +0.57", "O18 -2.663 -3.258 -1.836 -1.30 +0.41", "O19 -3.937 1.859 0.661 -1.31 +0.34", "O20 2.509 -3.094 3.098 -1.36 +0.43"]}, "references": {"C_O(-2)": "One C lies on a 4-fold site of O, with 2 Hf at 2.09 to 2.15 Å, 2 Zr at 2.10 to 2.13 Å and 3 O at 2.63 to 2.64 Å. The site of O that holds C is of kind 1 of 4, which has 2 Hf at 2.12 to 2.24 Å and 2 Zr at 2.15 to 2.26 Å in the perfect crystal."}, "primitive_cell_Å": ["0.0000 5.0511 0.0000", "-0.0077 0.0000 5.0781", "5.2654 0.0000 -0.0080"], "supercell_matrix": [[-2, 1, -1], [1, -2, -1], [-1, -2, 1]], "nearest_image_Å": 12.5}, "run_times": ["r²SCAN relaxation in VASP, with core levels and a triplet's single point, 2 runs (144 atoms): 993 to 1,110 s each on 16 vCPUs (AMD EPYC).", "r²SCAN relaxation of the perfect cell in VASP, with core levels (144 atoms): 748 s on 16 vCPUs (AMD EPYC).", "r²SCAN single point in VASP, and its Bader charges in critic2, 3 runs (144 atoms): 243 to 341 s each on 16 vCPUs (AMD EPYC).", "r²SCAN single points without a core hole and with each, in VASP, from a semilocal warm-up, 4 runs (144 atoms): 470 to 1,071 s each on 16 vCPUs (AMD EPYC, Intel Xeon).", "HSE06 single point without a core hole, in VASP, from a semilocal warm-up, 3 runs (144 atoms): 1,276 to 1,379 s each on 16 vCPUs (AMD EPYC).", "HSE06 single point with a core hole, in VASP, from a semilocal warm-up, 9 runs (144 atoms): 953 to 2,313 s each on 16 vCPUs (AMD EPYC, Intel Xeon).", "PBEsol single points without a core hole and with each, in VASP, from a semilocal warm-up, 4 runs (144 atoms): 320 to 985 s each on 16 vCPUs (AMD EPYC, Intel Xeon).", "PBEsol single point without a core hole, in VASP, from a semilocal warm-up (144 atoms): 122 s on 16 vCPUs (AMD EPYC)."]}